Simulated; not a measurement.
{"formula": "LaFeGe3", "space_group": "I4mm", "property": "orbital make-up of the electronic states", "method": {"name": "r²SCAN, with Löwdin's projections of the states", "program": "our DFT code", "known_error": "In our tests on 61 crystals, our DFT code and VASP agreed within 0.05 eV on a centre and 1 point on a share nine times in ten, but another choice of orbitals often changes a share by 10 to 60% of itself, and typically moves a centre by 0.1 eV, or by 0.3 for an early metal's d and 0.7 for a metal's p."}, "notes": ["Our DFT code projects the states on free atoms' orbitals, made orthogonal by Löwdin's method, and our own script averages over energy, so counts and shares are approximate.", "A shell's centre is the mean energy of the middle 80% of its filled states, over all its element's atoms, and its marks are the means around their 10% and 90% points. Its count includes its share of the bonds, so a formally empty shell has one too.", "Energies are from the Fermi level, and states are counted down to −12 eV, or −17 for La 5d, Ge 4s and Ge 4p. A shell may have gaps between its marks, so its centre is a mean and needn't be a level. Weight in a distant band can pull a mark far out, and the centre too.", "Densities of states are of both spins, and are converged to about 5%, except beside narrow peaks and in dips. Those at the Fermi level are averaged over about 0.1 eV, so beside a steep edge they take in its tail.", "The rest of the states lies in shells that aren't named, such as most elements' outer s, or in no orbital, as between the atoms. Most metals' empty p shells aren't projected on, so their neighbours' counts and shares take in part of that weight.", "The d shell of La is wide enough to take in part of the neighbours' states, so its weight in the filled states and at the Fermi level can be too high.", "The f shell of La is empty in the free atom, so its count is mixed in from other states, and its weight in the filled states and at the Fermi level depends much on the projection.", "The remaining notes are on the crystal's structure and ground state.", "r²SCAN puts the magnetic metals Cr, Fe and Co too low in energy beside many of their compounds, so one that has been made can seem unstable, most of all where that element is among its competing phases.", "r²SCAN can give a metal moments that are too large, or that the real one lacks, and can choose the wrong order."], "values": {"filled_shells": {"La 5d": {"electrons_per_atom": 2.2, "centre_eV": -3.03, "lower_mark_eV": -8.8, "upper_mark_eV": -0.6}, "La 4f": {"electrons_per_atom": 0.2, "centre_eV": -1.6, "lower_mark_eV": -5.6, "upper_mark_eV": -0.2}, "Fe 3d": {"electrons_per_atom": 6.9, "centre_eV": -2.07, "lower_mark_eV": -3.7, "upper_mark_eV": -0.6}, "Ge 4s": {"electrons_per_atom": 1.4, "centre_eV": -8.39, "lower_mark_eV": -10.9, "upper_mark_eV": -3.9}, "Ge 4p": {"electrons_per_atom": 2.7, "centre_eV": -3.05, "lower_mark_eV": -7.4, "upper_mark_eV": -0.8}}, "states_at_the_fermi_level_per_eV_per_atom": 0.32, "mean_states_per_eV_per_atom_in_ranges_from_the_fermi_level": {"−1.5 to 0 eV": 0.71, "−0.3 to 0 eV": 0.49, "0 to 0.3 eV": 0.32, "0 to 1.5 eV": 0.44}, "shares_at_the_fermi_level_percent": {"Ge 4p": 35, "Fe 3d": 35, "La 5d": 14, "Ge 4s": 7, "La 4f": 5, "the rest": 5}, "states_at_the_fermi_level_per_eV_per_atom_of_its_element": {"La 5d": 0.22, "La 4f": 0.074, "Fe 3d": 0.56, "Ge 4s": 0.037, "Ge 4p": 0.19}}, "structure": {"cell": {"a": 4.404, "c": 9.913}, "sites": [["La", "2a", 0, 0, 0], ["Fe", "2a", 0, 0, 0.33], ["Ge", "2a", 0, 0, 0.5633], ["Ge", "4b", 0, 0.5, 0.2404]], "relaxed_in": "r²SCAN", "starting_structure": "a measured one from the Crystallography Open Database"}, "ground_state": {"method": "r²SCAN", "program": "our DFT code", "energy_above_hull_meV_per_atom": 32, "magnetic_order": "ferromagnetic"}, "notes_on_the_results": {"notes": ["Within 1.5 eV of the Fermi level the density of states, per eV and atom and averaged over about 0.1 eV, is highest (1.24) at −1.05 eV. It stays above half of that from −1.38 to −0.53 eV. Within 1.5 eV of the Fermi level it is lowest (0.28) at +0.10 eV."]}, "run_times": {"this_property": ["Our DFT code, r²SCAN single point with density of states (5 atoms, 9×9×9 k-mesh, 16×16×16 k-mesh for the density of states, spin-polarised): 29 s on 16 vCPUs (AMD EPYC)."]}}